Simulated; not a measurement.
{"series": "Permittivity and gap: rutile TiO₂ with n times 2 La for Ti and 1 O vacancy, in the lowest arrangement found, stress-free", "what_changes": "the share", "about": "These values are gathered from the members' own records, and the series may have further members that aren't given here. A pair of members is compared in the methods that have both. The methods disagree on it if two put it in opposite orders, each by more than any stated margin, and it's otherwise too close to tell if one is within that margin. Signs are counted likewise. A percentage is null where the mean size is within the margin. Agreement between methods doesn't show that they're right.", "quantities": [{"quantity": "1000 over the mean static permittivity", "methods_and_checks": [{"for": ["n = 0"], "about": "DFT in VASP at 0 K, in small ordered cells, from structures that the learned potential PET-MAD proposed. Each functional has its own relaxations. A ferroelectric cell's permittivity is that of one frozen domain. So a dopant or strain that makes it more polar can lower it here, and yet raise it at room temperature, by bringing the Curie point nearer. No such permittivity has a check against measurements. Of the checks against measurements that bear on such cells, r²SCAN+rVV10 passed 1 and missed 2, as the members' records say. Undoped rutile TiO₂ is much too soft here. Its permittivity in r²SCAN+rVV10 is about 270 along a and 440 along c, against a measured 90 and 167 at room temperature, and 115 and 251 at 4 K (Samara and Peercy). So it probably turns polar too readily with strain or dopants. In PBEsol even the stress-free crystal distorts, by its vibration at (½, ½, ¼), which the real one doesn't."}, {"for": ["n = 1 in 24 formula units, Ti₂₂La₂O₄₇", "n = 1 in 16 formula units, Ti₁₄La₂O₃₁", "n = 1 in 12 formula units, Ti₁₀La₂O₂₃", "n = 1 in 8 formula units, Ti₆La₂O₁₅", "n = 2 in 8 formula units, Ti₄La₄O₁₄"], "about": "DFT in VASP at 0 K, in small ordered cells, from structures that the learned potential PET-MAD proposed. Each functional has its own relaxations. A ferroelectric cell's permittivity is that of one frozen domain. So a dopant or strain that makes it more polar can lower it here, and yet raise it at room temperature, by bringing the Curie point nearer. No such permittivity has a check against measurements. Of the checks against measurements that bear on such cells, r²SCAN+rVV10 passed 1 and missed 3, as the members' records say. It missed the check of changes with doping and alloying. A doped cell is one arrangement in one shape of cell, either of which can decide the sign of a change. Undoped rutile TiO₂ is much too soft here. Its permittivity in r²SCAN+rVV10 is about 270 along a and 440 along c, against a measured 90 and 167 at room temperature, and 115 and 251 at 4 K (Samara and Peercy). So it probably turns polar too readily with strain or dopants. In PBEsol even the stress-free crystal distorts, by its vibration at (½, ½, ¼), which the real one doesn't."}], "members": [{"member": "n = 0", "note": "Its own record lists a doubt.", "PBEsol": 2.1}, {"member": "n = 1 in 24 formula units, Ti₂₂La₂O₄₇", "note": "By formal charges, its ions' shifts give a polarisation in µC/cm² of 3.1 in r²SCAN+rVV10, 4.3 in PBEsol and 2.6 in the LDA. Its own record lists a doubt.", "PBEsol": 12.8}, {"member": "n = 1 in 16 formula units, Ti₁₄La₂O₃₁", "note": "As the cell repeats, its added La atoms form endless rows of sites under 4.7 Å apart, with the arrangement that is lowest in PBEsol. By formal charges, its ions' shifts give a polarisation in µC/cm² of 23.5 in r²SCAN+rVV10, 6.8 in PBEsol and 23.2 in the LDA. The rutile cell ends in another form in PBEsol than in r²SCAN+rVV10 and the LDA, so their values are for different structures, in which some distances differ by about 1.1 Å or more, even at one volume. Its own record lists a doubt.", "r²SCAN+rVV10": 19.4}, {"member": "n = 1 in 12 formula units, Ti₁₀La₂O₂₃", "note": "Its own record lists a doubt.", "r²SCAN+rVV10": 20.0, "PBEsol": 19.7}, {"member": "n = 1 in 8 formula units, Ti₆La₂O₁₅", "note": "By formal charges, its ions' shifts give a polarisation in µC/cm² of 8.8 in r²SCAN+rVV10, 6.1 in PBEsol and 7.9 in the LDA. Its own record lists a doubt.", "r²SCAN+rVV10": 42.1, "PBEsol": 36.8}, {"member": "n = 2 in 8 formula units, Ti₄La₄O₁₄", "note": "As the cell repeats, its added La atoms form endless sheets of sites under 4.7 Å apart. By formal charges, its ions' shifts give a polarisation in µC/cm² of 28.8 in r²SCAN+rVV10, 28.7 in PBEsol and 30.1 in the LDA. Its own record lists a doubt.", "r²SCAN+rVV10": 43.0, "PBEsol": 42.7}]}, {"quantity": "the permittivity between fields of ±1 MV/cm along the most polarisable axis", "methods_and_checks": [{"for": ["n = 0"], "about": "DFT in VASP at 0 K, in small ordered cells, from structures that the learned potential PET-MAD proposed. Each functional has its own relaxations. Of the checks against measurements that bear on such cells, r²SCAN+rVV10 passed none and missed 1, as the members' records say."}, {"for": ["n = 1 in 24 formula units, Ti₂₂La₂O₄₇", "n = 1 in 16 formula units, Ti₁₄La₂O₃₁", "n = 1 in 12 formula units, Ti₁₀La₂O₂₃", "n = 1 in 8 formula units, Ti₆La₂O₁₅", "n = 2 in 8 formula units, Ti₄La₄O₁₄"], "about": "DFT in VASP at 0 K, in small ordered cells, from structures that the learned potential PET-MAD proposed. Each functional has its own relaxations. Of the checks against measurements that bear on such cells, r²SCAN+rVV10 passed none and missed 1, as the members' records say. A doped cell is one arrangement in one shape of cell, either of which can decide the sign of a change."}], "members": [{"member": "n = 0", "note": "Its own record lists a doubt.", "r²SCAN+rVV10": 304.0, "PBEsol": 415.0}, {"member": "n = 1 in 24 formula units, Ti₂₂La₂O₄₇", "note": "The field switches it in r²SCAN+rVV10 and PBEsol. Its own record lists a doubt.", "PBEsol": 213.0}, {"member": "n = 1 in 16 formula units, Ti₁₄La₂O₃₁", "note": "As the cell repeats, its added La atoms form endless rows of sites under 4.7 Å apart, with the arrangement that is lowest in PBEsol. The rutile cell ends in another form in PBEsol than in r²SCAN+rVV10 and the LDA, so their values are for different structures, in which some distances differ by about 1.1 Å or more, even at one volume. Its own record lists a doubt.", "r²SCAN+rVV10": 54.8, "PBEsol": 130.0}, {"member": "n = 1 in 12 formula units, Ti₁₀La₂O₂₃", "note": "Its own record lists a doubt.", "r²SCAN+rVV10": 63.2, "PBEsol": 69.7}, {"member": "n = 1 in 8 formula units, Ti₆La₂O₁₅", "note": "Its own record lists a doubt.", "r²SCAN+rVV10": 25.1, "PBEsol": 33.5}, {"member": "n = 2 in 8 formula units, Ti₄La₄O₁₄", "note": "As the cell repeats, its added La atoms form endless sheets of sites under 4.7 Å apart. Its own record lists a doubt.", "r²SCAN+rVV10": 25.4, "PBEsol": 25.3}]}, {"quantity": "the gap, in eV", "methods_and_checks": [{"for": ["n = 0"], "about": "DFT in VASP at 0 K, in small ordered cells, from structures that the learned potential PET-MAD proposed. Each functional has its own relaxations, but for the hybrids and any G₀W₀, which are on the r²SCAN+rVV10 structures. Of the checks against measurements that bear on such cells, HSE06 passed 1 and missed none, as the members' records say."}, {"for": ["n = 1 in 24 formula units, Ti₂₂La₂O₄₇", "n = 1 in 16 formula units, Ti₁₄La₂O₃₁", "n = 1 in 12 formula units, Ti₁₀La₂O₂₃", "n = 1 in 8 formula units, Ti₆La₂O₁₅", "n = 2 in 8 formula units, Ti₄La₄O₁₄"], "about": "DFT in VASP at 0 K, in small ordered cells, from structures that the learned potential PET-MAD proposed. Each functional has its own relaxations, but for the hybrids and any G₀W₀, which are on the r²SCAN+rVV10 structures. Of the checks against measurements that bear on such cells, HSE06 passed 1 and missed none, as the members' records say. A doped cell is one arrangement in one shape of cell, either of which can decide the sign of a change."}], "members": [{"member": "n = 0", "note": "Its own record lists a doubt.", "r²SCAN+rVV10": 2.21, "PBEsol": 1.87, "HSE06": 3.4, "dielectric-dependent hybrid": 3.0, "G₀W₀": 3.56}, {"member": "n = 1 in 24 formula units, Ti₂₂La₂O₄₇", "note": "Its own record lists a doubt.", "PBEsol": 2.25}, {"member": "n = 1 in 16 formula units, Ti₁₄La₂O₃₁", "note": "As the cell repeats, its added La atoms form endless rows of sites under 4.7 Å apart, with the arrangement that is lowest in PBEsol. The rutile cell ends in another form in PBEsol than in r²SCAN+rVV10 and the LDA, so their values are for different structures, in which some distances differ by about 1.1 Å or more, even at one volume. Its own record lists a doubt.", "r²SCAN+rVV10": 2.7, "PBEsol": 2.21, "HSE06": 3.89, "dielectric-dependent hybrid": 3.73}, {"member": "n = 1 in 12 formula units, Ti₁₀La₂O₂₃", "note": "Its own record lists a doubt.", "r²SCAN+rVV10": 2.76, "PBEsol": 2.41, "HSE06": 3.96, "dielectric-dependent hybrid": 3.87}, {"member": "n = 1 in 8 formula units, Ti₆La₂O₁₅", "note": "Its own record lists a doubt.", "r²SCAN+rVV10": 3.07, "PBEsol": 2.65, "HSE06": 4.32, "dielectric-dependent hybrid": 4.54}, {"member": "n = 2 in 8 formula units, Ti₄La₄O₁₄", "note": "As the cell repeats, its added La atoms form endless sheets of sites under 4.7 Å apart. Its own record lists a doubt.", "r²SCAN+rVV10": 3.35, "PBEsol": 2.9, "HSE06": 4.56, "dielectric-dependent hybrid": 4.85}]}]}